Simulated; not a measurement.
{"subject": "Diffusion of one W adatom on one layer of pseudomorphic Ru on Ta(110)", "series": ["Adatoms on one layer of pseudomorphic Ru on Ta(110), in which the adatom changes", "W adatoms on Ta(110), with a pseudomorphic cap beneath them, in which the cap changes"], "method": {"PBEsol": "Plane-wave PAW in the DFT code, with a cutoff of 420 eV (the middle of a smooth one), 3 × 3 k-points centred on Γ, Gaussian smearing of 0.15 eV extrapolated to zero, and a dipole correction. Sites and saddles were run without spin, unless a test of each found a lower magnetic state. Each site and saddle is converged to 0.03 eV/Å on DFT's own forces, and each saddle's DFT curvature along its path is negative or nearly zero, unless a doubt says otherwise. Forces had an SCF tolerance of 1e-6 eV an atom, which is looser than the default. Each energy had the default, and the program's search for lower electronic states. In a magnetic slab that search keeps the order of the slab's moments.", "r²SCAN+rVV10": "Converged in the same way at its own lattice constant (+0.4%), with a cutoff of 450 eV. PBEsol's points didn't give its barriers, so it had a search of its own, from those paths.", "RPBE": "Converged in the same way at its own lattice constant (+1.8%), with a cutoff of 420 eV. PBEsol's points didn't give its barriers, so it had a search of its own, from those paths.", "search": "The learned potential PET-MAD-S v1.6.0, corrected to this case's 159 PBEsol points, proposed the structures. From 11 unlike places it found 10 sites and traced 48 paths between sites, and 6 exchanges with one surface atom, of which DFT followed the lowest if it came within about 0.6 eV of the hops. Every energy here is DFT's, but which sites a saddle joins, and the stability of each point in other directions, rest on that corrected potential.", "left_out": "The energies have no zero-point or thermal part, and no spin–orbit coupling. The cell is neutral, and the surface has no defects but those named."}, "known_errors": ["No measurement on a strained, capped, alloyed or partly covered metal was compared. Against 87 measured barriers on flat faces, mostly of metals, r²SCAN+rVV10's median error is 26% (0.08 eV), more often too high than too low, which misses our mark of 20%. Between cases that share an adatom or a substrate and differ by over 0.1 eV, it has the right order in 169 of 186 pairs, with a mean error of 47% of the mean difference. The measurements have errors too, and those of different laboratories sometimes differ severalfold. On the 67 that all three have, the median errors are 25% in r²SCAN+rVV10, 26% in PBEsol and 19% in RPBE.", "Against 26 measured adsorption energies of metal atoms, nearly all on metals, r²SCAN+rVV10's median error is 26% (0.53 eV; always guessing the measured median gives 15%), and it binds too strongly in 21. That misses our mark of 10%.", "A harder search from other starts, begun on another potential, was made for 24 random cases of this sort. It changed none of 31 barriers by over 0.03 eV, and 2 more had a value in only one of the searches. Rearranged structures are only met by chance, and it met one over 0.1 eV below the usual search's lowest in 1 of those cases. In one its lowest site was 1.6 eV (20%) higher.", "In 15 random cases on flat metals, two more layers with a finer k-mesh and more vacuum changed barriers by a mean of 0.01 eV (2% of their mean size) and at most 0.03 eV, and adsorption energies by a mean of 0.04 eV (1% or less of their mean size) and at most 0.14 eV. In 1 case the larger cell gave no barrier. In one more the two cells' lowest sites were unlike structures, 2.8 eV apart.", "In 11 random cases on flat metals, a wider cell changed barriers by a mean of 0.01 eV (3% of their mean size) and at most 0.07 eV, and adsorption energies by a mean of 0.04 eV (1% of their mean size) and at most 0.11 eV. In one more the two cells' lowest sites were unlike structures, 1.1 eV apart."], "meanings": "An adsorption energy is from the clean slab and the free atom, and is negative where the atom binds. A barrier for hopping is the highest saddle on the lowest route that was found from the adatom's lowest site to a copy of it, less that site's energy. A structure counts as rearranged, and not as a site, if an atom of the slab has left its place, or if the adatom lies over 2 Å below where it would touch the slab from above (by covalent radii). In an exchange the adatom takes a surface atom's place, and that atom becomes the adatom. Its barrier also counts from the lowest site.", "doubts": ["Some of these results are doubtful; see the notes after them."], "energies_eV": {"barrier for hopping, in the easiest direction": {"PBEsol": 0.521, "r²SCAN+rVV10": 0.472, "RPBE": 0.504}, "barrier for exchange with a surface atom": {"PBEsol": 0.372, "RPBE": 0.354}, "adsorption energy": {"PBEsol": -8.18, "r²SCAN+rVV10": -7.147, "RPBE": -6.597}, "adsorption energy in the rearranged structure": {"PBEsol": -8.367}}, "not_found": ["The barrier for exchange with a surface atom isn't given in r²SCAN+rVV10. Its saddle lies 0.37 eV above the lowest site, but it begins at another site, and in r²SCAN+rVV10 the lowest way to there that was traced takes about 0.51 eV."], "agreement_between_methods": ["The barrier for hopping spans 0.049 eV among these 3 methods, or 10% of their mean size.", "The adsorption energy spans 1.583 eV among these 3 methods, or 22% of their mean size.", "The separate search in r²SCAN+rVV10 found the directions unlike, with a barrier of 0.522 eV in any but the easiest.", "Of the easiest hop and exchange, exchange is lower in PBEsol and RPBE.", "They agree on the sign of each energy that more than one of them gives."], "routes_in_PBEsol": {"barrier for hopping, in the easiest direction": "Routes of this height span the whole plane. On the corrected potential one of them has 4 moves, of 0.3, 1.9, 1.2 and 0.3 Å, and advances by (-2.8, 0.0) Å.", "barrier for exchange with a surface atom": "On the corrected potential the Ru atom that is pushed out ends 3.4 Å from where the adatom was, along [001]."}, "sites_and_saddles_in_PBEsol": {"lowest site": {"nearest_neighbours_A": "1 Ru at 2.40, 1 Ru at 2.44, 1 Ru at 2.46, 1 Ru at 2.49, 1 Ta at 2.75", "height_over_the_clean_slab's_outermost_atom_A": 1.01, "most_displaced_atom_of_the_slab": "Ru, by 1.15 Å, with its neighbours 1 W at 2.40, 1 Ta at 2.47, 1 Ru at 2.57, 1 Ta at 2.65, 1 Ru at 2.73 Å", "adatom's_Bader_charge_e": 0.33, "adatom's_Hirshfeld_moment_muB": 0.0, "change_in_the_work_function_eV": -0.03, "atoms_around_the_adatom_A": "W 0.00 0.00 0.00; Ru 1.81 1.29 -0.90; Ru -1.88 1.24 -0.94; Ru -1.39 -1.81 -0.91; Ru 1.63 -1.65 -0.90; Ta -0.06 -0.19 -2.74; Ru -0.08 3.60 -1.04; Ta 2.77 -0.23 -2.86; Ta -1.01 2.46 -3.01; Ta -2.91 -0.24 -2.86; Ta 0.76 -2.89 -2.94"}, "saddle of the hop": {"energy_over_the_lowest_site_eV": 0.521, "nearest_neighbours_A": "2 Ru at 2.36, 2 Ru at 2.59, 2 Ta at 2.71", "height_over_the_clean_slab's_outermost_atom_A": 0.36, "most_displaced_atom_of_the_slab": "Ru, by 1.10 Å, with its neighbours 1 W at 2.36, 1 Ru at 2.41, 1 Ru at 2.45, 1 Ta at 2.67, 1 Ta at 2.88 Å", "adatom's_Bader_charge_e": 0.25, "adatom's_Hirshfeld_moment_muB": 0.0, "change_in_the_work_function_eV": 0.15, "adatom's_rough_share_of_the_motion_along_the_path": 0.41, "atoms_around_the_adatom_A": "W 0.00 0.00 0.00; Ru 1.33 -1.95 0.06; Ru -1.34 1.95 0.06; Ru 2.18 1.37 -0.30; Ru -2.18 -1.36 -0.30; Ta 1.46 -0.04 -2.28; Ta -1.46 0.04 -2.28; Ta -0.45 -2.66 -2.09; Ta 0.44 2.67 -2.09; Ru 3.60 -1.12 -0.37; Ru -3.61 1.12 -0.37"}, "saddle of the exchange": {"energy_over_the_lowest_site_eV": 0.372, "nearest_neighbours_A": "1 Ru at 2.43, 1 Ru at 2.45, 1 Ru at 2.47, 1 Ru at 2.60, 1 Ta at 2.64", "height_over_the_clean_slab's_outermost_atom_A": 0.66, "most_displaced_atom_of_the_slab": "Ru, by 1.62 Å, with its neighbours 1 Ta at 2.45, 1 W at 2.45, 1 Ru at 2.45, 1 Ru at 2.59, 1 Ta at 2.73 Å", "adatom's_Bader_charge_e": 0.35, "adatom's_Hirshfeld_moment_muB": 0.0, "change_in_the_work_function_eV": 0.14, "adatom's_rough_share_of_the_motion_along_the_path": 0.47, "atoms_around_the_adatom_A": "W 0.00 0.00 0.00; Ru -1.53 1.78 -0.62; Ru -0.48 -2.36 -0.45; Ru 2.28 -0.76 -0.57; Ru 1.47 2.06 -0.58; Ta 0.44 0.53 -2.55; Ru -3.11 -0.85 -0.66; Ta 1.35 -2.20 -2.48; Ta -2.38 0.43 -2.64; Ta -1.51 -2.24 -2.67; Ta -0.52 3.17 -2.56; Ta 3.25 0.53 -2.57"}, "end of the exchange": {"nearest_neighbours_A": "1 Ru at 2.38, 1 Ta at 2.54, 1 Ru at 2.55, 1 Ru at 2.58, 1 Ru at 2.84, 1 Ta at 2.88", "height_over_the_clean_slab's_outermost_atom_A": 0.23, "most_displaced_atom_of_the_slab": "Ru, by 2.14 Å, with its neighbours 1 W at 2.38, 1 Ru at 2.41, 1 Ru at 2.44, 1 Ru at 2.60, 1 Ta at 2.74 Å", "place": "in the place of the atom that it pushed out", "adatom's_Bader_charge_e": 0.32, "adatom's_Hirshfeld_moment_muB": 0.0, "change_in_the_work_function_eV": 0.05, "atoms_around_the_adatom_A": "W 0.00 0.00 0.00; Ru -1.16 -1.90 0.86; Ta 0.70 0.97 -2.24; Ru -1.26 2.20 -0.19; Ru 2.54 -0.42 -0.20; Ru 1.62 2.31 -0.25; Ta -1.24 -1.79 -1.88; Ru -3.04 -0.40 -0.12; Ta -2.15 0.88 -2.14; Ta 1.58 -1.73 -2.13; Ru 0.65 -3.17 -0.16"}, "other site 1": {"energy_over_the_lowest_site_eV": 0.01, "nearest_neighbours_A": "2 Ru at 2.38, 1 Ru at 2.46, 1 Ru at 2.47, 1 Ta at 2.87", "height_over_the_clean_slab's_outermost_atom_A": 1.13, "most_displaced_atom_of_the_slab": "Ru, by 0.71 Å", "adatom's_Bader_charge_e": 0.34, "adatom's_Hirshfeld_moment_muB": 0.0, "change_in_the_work_function_eV": -0.09, "atoms_around_the_adatom_A": "W 0.00 0.00 0.00; Ru 1.01 1.91 -0.99; Ru -1.07 -1.88 -0.99; Ru 1.88 -1.22 -1.02; Ru -1.91 1.20 -1.01; Ta -0.02 0.00 -2.87; Ta -0.91 2.68 -2.96; Ta 0.87 -2.69 -2.97; Ru 3.74 1.30 -1.13; Ta 2.79 0.05 -3.07; Ta -2.83 -0.06 -3.07; Ru -3.79 -1.32 -1.13"}, "other site 2": {"energy_over_the_lowest_site_eV": 0.011, "nearest_neighbours_A": "2 Ru at 2.38, 2 Ru at 2.46, 1 Ta at 2.87", "height_over_the_clean_slab's_outermost_atom_A": 1.12, "most_displaced_atom_of_the_slab": "Ru, by 0.74 Å", "adatom's_Bader_charge_e": 0.34, "adatom's_Hirshfeld_moment_muB": 0.0, "change_in_the_work_function_eV": -0.09, "atoms_around_the_adatom_A": "W 0.00 0.00 0.00; Ru 1.44 1.61 -0.99; Ru -1.44 -1.62 -0.99; Ru -1.77 1.38 -1.02; Ru 1.77 -1.38 -1.02; Ta 0.00 0.00 -2.87; Ta 2.83 0.06 -2.96; Ta -2.83 -0.06 -2.96; Ru -0.02 3.98 -1.13; Ru 0.02 -3.99 -1.13; Ta -0.88 2.66 -3.07; Ta 0.88 -2.67 -3.07"}, "other site 3": {"energy_over_the_lowest_site_eV": 0.011, "place": "a long bridge (the lattice's own site)", "nearest_neighbours_A": "2 Ru at 2.38, 1 Ru at 2.46, 1 Ru at 2.47, 1 Ta at 2.87", "height_over_the_clean_slab's_outermost_atom_A": 1.12, "most_displaced_atom_of_the_slab": "Ru, by 0.50 Å", "adatom's_Bader_charge_e": 0.34, "adatom's_Hirshfeld_moment_muB": 0.0, "change_in_the_work_function_eV": -0.08, "atoms_around_the_adatom_A": "W 0.00 0.00 0.00; Ru 1.01 1.91 -0.98; Ru -1.07 -1.88 -0.99; Ru 1.88 -1.21 -1.02; Ru -1.90 1.20 -1.01; Ta -0.01 0.00 -2.87; Ta -0.90 2.69 -2.96; Ta 0.87 -2.69 -2.96; Ru 3.74 1.30 -1.13; Ta 2.79 0.05 -3.07; Ru -3.78 -1.31 -1.13; Ta -2.82 -0.06 -3.06"}, "other site 4": {"energy_over_the_lowest_site_eV": 0.011, "place": "a long bridge (the lattice's own site)", "nearest_neighbours_A": "2 Ru at 2.38, 2 Ru at 2.46, 1 Ta at 2.87", "height_over_the_clean_slab's_outermost_atom_A": 1.12, "most_displaced_atom_of_the_slab": "Ru, by 0.43 Å", "adatom's_Bader_charge_e": 0.34, "adatom's_Hirshfeld_moment_muB": 0.0, "change_in_the_work_function_eV": -0.09, "atoms_around_the_adatom_A": "W 0.00 0.00 0.00; Ru -1.45 -1.61 -0.99; Ru 1.44 1.61 -0.99; Ru 1.77 -1.38 -1.02; Ru -1.77 1.38 -1.01; Ta 0.00 0.00 -2.87; Ta -2.83 -0.06 -2.96; Ta 2.83 0.06 -2.96; Ru 0.02 -3.98 -1.13; Ru -0.02 3.99 -1.13; Ta 0.88 -2.66 -3.07; Ta -0.88 2.67 -3.07"}, "rearranged structure": {"energy_over_the_lowest_site_eV": -0.186, "nearest_neighbours_A": "1 Ru at 2.39, 1 Ru at 2.52, 1 Ta at 2.54, 1 Ru at 2.70, 1 Ru at 2.92, 1 Ru at 2.94, 1 Ta at 2.95, 1 Ta at 3.05", "height_over_the_clean_slab's_outermost_atom_A": 0.19, "most_displaced_atom_of_the_slab": "Ru, by 1.92 Å, with its neighbours 1 Ru at 2.38, 1 W at 2.39, 1 Ru at 2.44, 1 Ta at 2.59, 1 Ta at 2.92 Å", "adatom's_Bader_charge_e": 0.22, "adatom's_Hirshfeld_moment_muB": 0.0, "change_in_the_work_function_eV": 0.16, "atoms_around_the_adatom_A": "W 0.00 0.00 0.00; Ru -0.16 -2.37 0.24; Ru -1.05 2.28 -0.12; Ta 0.83 0.99 -2.19; Ru 2.68 -0.28 -0.09; Ru -2.88 -0.44 -0.16; Ru 1.76 2.34 -0.21; Ta -1.12 -1.77 -2.08; Ta -2.02 0.90 -2.10; Ta 1.73 -1.75 -1.90; Ru -2.32 -3.43 -0.13; Ru 1.77 -3.77 0.18"}}, "in_the_other_searches": {"r²SCAN+rVV10": {"lowest site": {"nearest_neighbours_A": "1 Ru at 2.37, 2 Ru at 2.39, 1 Ta at 2.72, 1 Ta at 2.98, 1 Ta at 3.04", "size_of_the_adatom's_moment_muB": 0.0}, "saddle of the easiest hop": {"nearest_neighbours_A": "2 Ru at 2.37, 1 Ru at 2.58, 1 Ru at 2.59, 2 Ta at 2.71", "size_of_the_adatom's_moment_muB": 0.01}}, "RPBE": {"lowest site": {"nearest_neighbours_A": "1 Ru at 2.44, 2 Ru at 2.48, 1 Ru at 2.51, 1 Ta at 2.79", "size_of_the_adatom's_moment_muB": 0.0}, "saddle of the easiest hop": {"nearest_neighbours_A": "1 Ru at 2.38, 1 Ru at 2.39, 1 Ru at 2.45, 1 Ta at 2.81", "size_of_the_adatom's_moment_muB": 0.0}}}, "clean_surface": {"work_function_eV": {"PBEsol": 4.49, "r²SCAN+rVV10": 4.37, "RPBE": 4.17}, "top_layer's_d_band_centre_from_the_Fermi_level_eV": {"PBEsol": {"Ru": -1.21}}, "largest_Hirshfeld_moment_of_an_atom_muB": {"PBEsol": 0.0, "r²SCAN+rVV10": 0.78, "RPBE": 0.0}}, "free_atom": {"moment_muB": {"PBEsol": 6.0, "r²SCAN+rVV10": 6.0, "RPBE": 6.0}, "note": "Each is that method's lowest state, while the real atom has 4 unpaired electrons (by ASE's table)."}, "notes_on_the_results": {"doubts": ["PBEsol converged on a lower minimum than the one given, which the search's last paths don't include, so it may have missed a lower site.", "r²SCAN+rVV10 converged on a lower minimum than the one given, which the search's last paths don't include, so it may have missed a lower site.", "The search met a structure in which the atom has gone beneath the surface, or displaced or reacted with its atoms, and which is 0.19 eV lower in PBEsol, 0.25 eV lower in r²SCAN+rVV10 and 0.94 eV lower in RPBE. So any barriers are those of a metastable adatom, and the barrier to that structure, which wasn't calculated, may be lower.", "In PBEsol and RPBE a path between sites that is lower than the hop leads down into a rearranged structure, on the corrected potential. It wasn't counted as a hop, so the atom may well sink or react before it hops, and no rates are given.", "At the lowest site one of the slab's atoms has moved by 1.1 Å, so the adatom is partly embedded or the surface has buckled under it.", "For the saddle of the hop, the program warned in r²SCAN+rVV10 that it couldn't confirm the electronic state as the lowest.", "The clean slab is magnetic in r²SCAN+rVV10 (up to 0.78 μB on an atom), but not in PBEsol and RPBE. That magnetism may be an error of the functional, which its values then carry.", "The clean slab takes another structure in PBEsol and RPBE than in r²SCAN+rVV10, so their values are for unlike surfaces."]}, "run_times": ["r²SCAN+rVV10 relaxation of a bulk metal in the DFT code (1 atoms): 12 s on 8 vCPUs (AMD EPYC).", "r²SCAN+rVV10 relaxation of a clean slab (64 atoms): 2,377 s on 16 vCPUs (AMD EPYC).", "PBEsol relaxation of a bulk metal in the DFT code (1 atoms): 8 s on 8 vCPUs (AMD EPYC).", "PBEsol relaxation of a clean slab, 2 runs (64 atoms): 88 to 425 s each on 16 vCPUs (AMD EPYC).", "search for sites and paths on the learned potential PET-MAD-S v1.6.0 (65 atoms): 529 s on 8 vCPUs (AMD EPYC).", "PBEsol single points that steer the search in the DFT code, 15 runs (65 atoms): 68 to 653 s each on 16 vCPUs (AMD EPYC, AMD EPYC 9755, Intel Xeon, Intel Xeon 6975P-C).", "search for sites and paths on the learned potential PET-MAD-S v1.6.0, corrected to the DFT points so far, 17 runs (65 atoms): 271 to 2,396 s each on 8 vCPUs (AMD EPYC, Intel Xeon).", "search for sites and paths on the learned potential PET-MAD-S v1.6.0, corrected to the DFT points so far, 33 runs (65 atoms): 448 to 4,803 s each on 16 vCPUs (AMD EPYC, Intel Xeon).", "PBEsol points that settle a minimum, and its search for lower states, in the DFT code, 14 runs (65 atoms): 465 to 1,649 s each on 16 vCPUs (AMD EPYC, Intel Xeon, Intel Xeon 6975P-C).", "PBEsol points that settle a saddle, and its search for lower states, in the DFT code, 6 runs (65 atoms): 514 to 2,865 s each on 16 vCPUs (AMD EPYC, AMD EPYC 9755, Intel Xeon, Intel Xeon Platinum 8175M).", "PBEsol single point of a clean slab, with the search for lower states, in the DFT code (64 atoms): 488 s on 16 vCPUs (AMD EPYC).", "PBEsol states of a free atom in the DFT code (1 atoms): 13 s on 8 vCPUs (AMD EPYC).", "r²SCAN+rVV10 single point of a clean slab, with the search for lower states, in the DFT code (64 atoms): 788 s on 16 vCPUs (Intel Xeon).", "r²SCAN+rVV10 states of a free atom in the DFT code (1 atoms): 31 s on 8 vCPUs (AMD EPYC).", "r²SCAN+rVV10 points that settle a saddle, and its search for lower states, in the DFT code, 5 runs (65 atoms): 4,611 to 15,814 s each on 16 vCPUs (AMD EPYC, Intel Xeon).", "r²SCAN+rVV10 points that settle a minimum, and its search for lower states, in the DFT code, 6 runs (65 atoms): 2,140 to 7,068 s each on 16 vCPUs (AMD EPYC, Intel Xeon).", "r²SCAN+rVV10 single points that steer the search in the DFT code, 3 runs (65 atoms): 984 to 2,080 s each on 16 vCPUs (AMD EPYC, Intel Xeon).", "r²SCAN+rVV10 points that settle a minimum, and its search for lower states, in the DFT code, 5 runs (65 atoms): 107 to 206 s each on one H100.", "r²SCAN+rVV10 points that settle a saddle, and its search for lower states, in the DFT code, 5 runs (65 atoms): 148 to 302 s each on one H100.", "RPBE relaxation of a bulk metal in the DFT code (1 atoms): 9 s on 8 vCPUs (AMD EPYC).", "RPBE relaxation of a clean slab, 2 runs (64 atoms): 101 to 519 s each on 16 vCPUs (AMD EPYC).", "RPBE single point of a clean slab, with the search for lower states, in the DFT code (64 atoms): 1,254 s on 16 vCPUs (Intel Xeon).", "RPBE states of a free atom in the DFT code (1 atoms): 13 s on 8 vCPUs (AMD EPYC).", "RPBE points that settle a saddle, and its search for lower states, in the DFT code, 6 runs (65 atoms): 621 to 2,870 s each on 16 vCPUs (AMD EPYC, Intel Xeon).", "RPBE points that settle a minimum, and its search for lower states, in the DFT code, 10 runs (65 atoms): 480 to 2,159 s each on 16 vCPUs (AMD EPYC, Intel Xeon).", "RPBE single points that steer the search in the DFT code, 8 runs (65 atoms): 90 to 879 s each on 16 vCPUs (AMD EPYC, AMD EPYC 9755, Intel Xeon, Intel Xeon 6975P-C).", "RPBE single points that steer the search in the DFT code, 10 runs (65 atoms): 11 to 25 s each on one H100.", "RPBE points that settle a minimum, and its search for lower states, in the DFT code, 12 runs (65 atoms): 41 to 72 s each on one H100.", "RPBE points that settle a saddle, and its search for lower states, in the DFT code, 12 runs (65 atoms): 44 to 97 s each on one H100.", "PBEsol single points that steer the search in the DFT code, 3 runs (65 atoms): 11 to 17 s each on one H100.", "PBEsol points that settle a minimum, and its search for lower states, in the DFT code, 3 runs (65 atoms): 43 to 63 s each on one H100.", "PBEsol points that settle a saddle, and its search for lower states, in the DFT code, 4 runs (65 atoms): 56 to 68 s each on one H100.", "r²SCAN+rVV10 single points that steer the search in the DFT code, 7 runs (65 atoms): 35 to 74 s each on one H100."]}